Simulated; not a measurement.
{"material": "amorphous SiO₂/largely crystalline HfO₂ with an oxide layer of 75% Dy and 25% Lu", "family": "dipole layers between amorphous silica and largely crystalline hafnia", "design": {"dopant": "Dy", "codopant": "Lu", "share": 25}, "added_cations_1e14_per_cm2": {"Dy": 5.44, "Lu": 1.81}, "method": "Learned potentials made this structure. NEP89 quenched the two films, and PET-MAD relaxed them, and then, with every mass set to 25 u, melted the middle of the stack at 5000 K, held it at 3200 K for 4.5 ps, cooled it to 1400 K in 9 ps and then to 100 K, and relaxed it. r²SCAN in our DFT code at 500 eV (PAW, Γ point, dipole correction) then relaxed it for up to 12 steps, towards 0.12 eV/Å. Atoms tagged 0 stayed where the potentials put them, and those tagged 2 moved as one body. The undoped stacks' and crystalline oxides' values were calculated beforehand in our DFT code, with the same PAW files. A threshold shift is the vacuum step of a blank, which is the same stack with a layer of HfO₂, less this stack's. The learned potential is poor for open 4f shells, so it melted Y in place of Dy, and only the DFT relaxation tells the two apart. There Dy is trivalent, with its 4f electrons held in the core, so their levels are left out of the gap.", "check_against_measurements": "This method missed its check: for six elements, differences between mean shifts were 0.32 V off, where 0.25 was allowed and predicting no change gives 0.44. That supports a large change's direction, and not its size. The other quantities are unchecked. Measured with Dy alone, in other stacks: about −0.25 V from a 1 nm cap, of which an unknown share reached the interface (Van Elshocht et al., Journal of Vacuum Science and Technology B 27, 209, 2009). No measured shift was compared for Lu.", "limits": "There is no silicon channel, gate metal or fixed charge, and the layer was put at the interface by hand. The potentials have no explicit long-range electrostatics. PET-MAD's energies favour large dipoles more than r²SCAN's do, so it probably exaggerates differences between layers. The slab's free faces can set its gap. The melt's height is fixed by an assumed volume for each oxide, which the added thickness mostly repeats.", "note": "This is one small glass. Its step scatters from glass to glass by 0.6 to 1.2 V, depending on the layer, so only the mean of many is a prediction. A state's shares are as our DFT code divides it among the atoms, and another division would give other shares.", "caution": "Some of these results are doubtful; see the notes after them.", "zero_of_the_shifts": "The blank only adds HfO₂ to HfO₂, which should shift nothing, yet its vacuum step lies 0.26 ± 0.05 V from that of the stack with no layer, for an unknown cause. So the zero of these shifts is unsure by about that much, and those from the blank were mostly more negative than the measured ones.", "threshold_shift_of_all_cells_V": {"mean": -0.38, "standard_error": 0.07, "cells": 128, "mean_from_the_stack_with_no_layer": -0.116}, "r2SCAN": {"vacuum_step_hafnia_less_silica_eV": -1.025, "slab_gap_eV": 4.245, "highest_filled_state_shares": {"O": 0.92, "Si": 0.01, "Hf": 0.03, "Lu": 0.03, "Dy": 0.0}, "lowest_empty_state_shares": {"O": 0.41, "Si": 0.0, "Hf": 0.59, "Lu": 0.0, "Dy": 0.01}, "threshold_shift_V": -0.525, "largest_force_left_eV_per_angstrom": 0.095, "dopants": {"Dy": {"effective_coordination_number": 5.34, "oxygen_bond_angstrom": 2.244, "share_of_its_oxygens_on_Si": 0.35, "share_of_its_oxygens_on_Hf": 0.65}, "Lu": {"effective_coordination_number": 4.47, "oxygen_bond_angstrom": 2.144, "share_of_its_oxygens_on_Si": 0.78, "share_of_its_oxygens_on_Hf": 0.22}}, "Si_O_Si_bridges": 40, "oxygens_on_one_Si": 15, "O_O_bonds": 0}, "structure_from_the_learned_potentials": {"cell_angstrom": [10.5, 10.5, 29.0], "elements": "O O Si O O O O O O O Si O O O Si Si O O Si Si O O Si Si O O Si O Si Si O Si Si Si Si Si O Si Si O Si O Si O O O O O Si O O O O O O Si O O O O O O O Si O O Si O O O O O Hf O O Hf O O O O O Hf Hf Hf O Hf O O O O Hf O O O Hf O O Hf Hf O O O O O O O Hf O O O Hf Hf Hf O O O O O O O O Hf O O O Hf Hf Hf O Hf O Hf O O Hf O O O O Hf Hf Hf O O O Lu Dy Dy O O Dy O Lu O O Dy O O Dy O O O Dy O", "tags": "01011101001011010000100101111100011100000000010100001111011111011111100021121221221111222221221111221121121221112112212122112112122221121122122111111111111111111111", "positions_angstrom": [[8.918, 8.432, 8.331], [3.147, 10.314, 12.593], [9.775, 1.052, 7.097], [7.423, 0.537, 11.034], [9.214, 6.409, 9.81], [4.859, 0.682, 10.794], [4.837, 8.443, 7.929], [9.699, 8.658, 10.962], [6.283, 1.078, 8.545], [0.777, 1.049, 6.51], [6.607, 8.157, 11.977], [5.702, 6.305, 5.5], [0.405, 0.862, 11.373], [4.534, 6.579, 9.838], [7.134, 6.383, 6.372], [1.906, 3.253, 14.203], [3.78, 4.45, 5.245], [2.109, 9.531, 5.385], [1.842, 8.138, 6.226], [5.511, 2.351, 7.899], [7.542, 9.273, 12.783], [2.535, 3.349, 7.199], [4.111, 5.93, 5.896], [6.313, 4.083, 11.796], [6.579, 3.515, 7.676], [8.509, 1.209, 13.451], [0.474, 1.253, 9.899], [2.345, 6.026, 11.425], [7.379, 0.399, 12.688], [8.768, 7.953, 9.87], [4.159, 5.885, 7.52], [8.142, 3.76, 7.398], [2.794, 3.078, 8.768], [6.46, 9.33, 16.681], [0.987, 5.219, 11.978], [8.98, 4.904, 10.272], [8.94, 2.442, 6.798], [2.239, 0.499, 6.083], [9.228, 8.556, 6.74], [8.087, 7.658, 5.971], [5.133, 6.892, 8.363], [8.111, 5.044, 6.373], [3.501, 2.99, 5.934], [4.367, 2.756, 8.968], [4.866, 2.257, 6.425], [10.436, 4.45, 10.908], [2.849, 6.98, 5.577], [4.824, 4.756, 11.511], [3.508, 9.333, 8.258], [3.264, 0.193, 7.364], [6.653, 6.576, 7.915], [2.259, 8.384, 7.795], [7.211, 7.998, 10.457], [0.085, 6.191, 12.86], [1.817, 4.219, 15.543], [4.052, 9.892, 11.316], [0.204, 7.961, 6.283], [2.75, 4.424, 9.65], [6.337, 2.799, 10.786], [7.059, 6.948, 12.969], [5.085, 8.701, 11.829], [8.633, 6.899, 16.182], [8.663, 4.085, 8.909], [6.232, 1.286, 10.25], [3.314, 9.5, 9.875], [7.693, 4.832, 11.261], [3.637, 5.427, 10.612], [1.764, 1.979, 9.338], [1.694, 4.002, 12.8], [9.102, 10.183, 6.488], [2.8, 1.732, 5.152], [9.939, 0.973, 8.717], [10.384, 8.087, 23.421], [5.206, 0.002, 20.127], [6.881, 2.446, 18.254], [6.884, 2.839, 23.424], [1.617, 5.201, 20.15], [1.637, 4.132, 23.796], [3.384, 1.364, 22.034], [1.629, 8.027, 19.917], [10.382, 9.339, 21.838], [3.384, 2.838, 23.422], [5.069, 1.336, 18.391], [10.366, 9.06, 19.677], [2.387, 0.114, 15.161], [8.728, 6.436, 18.127], [8.634, 1.694, 23.848], [3.384, 6.615, 22.036], [6.885, 6.614, 22.035], [8.632, 9.382, 23.796], [8.634, 5.502, 22.323], [8.518, 7.952, 19.554], [10.385, 6.616, 22.032], [1.633, 1.692, 23.846], [1.665, 1.209, 18.632], [6.985, 5.363, 18.296], [8.7, 2.734, 19.906], [10.396, 3.891, 19.75], [3.384, 8.088, 23.423], [5.134, 1.692, 23.847], [1.528, 10.5, 20.203], [0.032, 2.458, 18.156], [10.384, 1.365, 22.035], [3.391, 2.582, 14.324], [5.217, 7.899, 19.915], [5.135, 6.942, 23.848], [5.102, 6.41, 18.247], [6.883, 9.338, 21.839], [10.383, 4.089, 21.841], [6.723, 10.404, 18.005], [6.813, 9.096, 19.729], [8.646, 1.341, 18.402], [6.885, 8.087, 23.423], [8.585, 10.465, 20.082], [10.434, 7.791, 17.946], [5.13, 4.133, 23.796], [8.631, 4.134, 23.798], [5.15, 1.839, 16.197], [6.884, 1.365, 22.036], [1.671, 2.666, 20.037], [8.636, 6.942, 23.848], [5.134, 0.252, 22.323], [6.456, 7.986, 17.651], [5.07, 2.714, 19.888], [3.384, 4.088, 21.838], [3.372, 3.852, 19.752], [6.926, 3.91, 19.723], [1.633, 0.252, 22.32], [5.108, 5.233, 20.099], [5.134, 5.502, 22.323], [5.133, 9.382, 23.796], [8.633, 0.253, 22.323], [6.884, 4.087, 21.84], [3.275, 2.503, 18.038], [3.443, 9.004, 19.686], [1.632, 9.383, 23.794], [8.824, 1.587, 16.429], [8.732, 5.235, 20.172], [3.384, 9.337, 21.838], [10.384, 2.838, 23.424], [4.194, 0.57, 14.72], [1.633, 5.502, 22.323], [1.633, 6.942, 23.848], [10.272, 5.059, 17.998], [0.676, 2.216, 14.422], [1.09, 0.292, 13.459], [7.268, 2.202, 14.941], [3.936, 3.816, 16.232], [5.277, 5.576, 16.239], [10.421, 10.401, 18.106], [10.158, 3.404, 16.138], [3.449, 5.062, 18.102], [9.422, 7.894, 12.855], [5.979, 0.797, 13.486], [3.497, 7.682, 18.096], [1.678, 6.496, 18.359], [7.762, 9.5, 15.802], [3.36, 0.014, 18.33], [9.764, 9.047, 16.182], [5.112, 9.638, 15.886], [6.456, 3.919, 13.407], [10.438, 9.161, 14.156], [7.049, 5.739, 14.894], [8.294, 4.093, 15.429]]}, "structure_after_r2SCAN": {"cell_angstrom": [10.5, 10.5, 29.0], "elements": "O O Si O O O O O O O Si O O O Si Si O O Si Si O O Si Si O O Si O Si Si O Si Si Si Si Si O Si Si O Si O Si O O O O O Si O O O O O O Si O O O O O O O Si O O Si O O O O O Hf O O Hf O O O O O Hf Hf Hf O Hf O O O O Hf O O O Hf O O Hf Hf O O O O O O O Hf O O O Hf Hf Hf O O O O O O O O Hf O O O Hf Hf Hf O Hf O Hf O O Hf O O O O Hf Hf Hf O O O Lu Dy Dy O O Dy O Lu O O Dy O O Dy O O O Dy O", "tags": "01011101001011010000100101111100011100000000010100001111011111011111100021121221221111222221221111221121121221112112212122112112122221121122122111111111111111111111", "positions_angstrom": [[8.918, 8.432, 8.331], [3.26, 10.24, 12.551], [9.775, 1.052, 7.097], [7.539, 0.491, 10.864], [9.202, 6.381, 9.798], [4.93, 0.587, 10.74], [4.837, 8.443, 7.929], [9.717, 8.58, 10.955], [6.283, 1.078, 8.545], [0.777, 1.049, 6.51], [6.647, 8.089, 11.854], [5.702, 6.305, 5.5], [0.503, 0.725, 11.299], [4.565, 6.58, 9.836], [7.134, 6.383, 6.372], [2.116, 3.205, 13.793], [3.78, 4.45, 5.245], [2.109, 9.531, 5.385], [1.842, 8.138, 6.226], [5.511, 2.351, 7.899], [7.607, 9.193, 12.609], [2.535, 3.349, 7.199], [4.111, 5.93, 5.896], [6.307, 4.025, 11.752], [6.579, 3.515, 7.676], [8.671, 1.124, 13.229], [0.505, 1.214, 9.863], [2.354, 6.135, 11.314], [7.521, 0.316, 12.506], [8.779, 7.926, 9.847], [4.159, 5.885, 7.52], [8.142, 3.76, 7.398], [2.794, 3.078, 8.768], [6.618, 9.247, 16.193], [1.052, 5.211, 11.814], [8.991, 4.88, 10.26], [8.94, 2.442, 6.798], [2.239, 0.499, 6.083], [9.228, 8.556, 6.74], [8.087, 7.658, 5.971], [5.133, 6.892, 8.363], [8.111, 5.044, 6.373], [3.501, 2.99, 5.934], [4.367, 2.756, 8.968], [4.866, 2.257, 6.425], [10.474, 4.427, 10.801], [2.849, 6.98, 5.577], [4.833, 4.731, 11.467], [3.508, 9.333, 8.258], [3.264, 0.193, 7.364], [6.653, 6.576, 7.915], [2.259, 8.384, 7.795], [7.195, 7.975, 10.322], [0.138, 6.047, 12.818], [2.06, 4.176, 15.122], [4.126, 9.805, 11.249], [0.204, 7.961, 6.283], [2.753, 4.438, 9.626], [6.334, 2.743, 10.76], [7.105, 6.862, 12.801], [5.112, 8.603, 11.764], [8.879, 6.907, 15.681], [8.663, 4.085, 8.909], [6.285, 1.238, 10.21], [3.295, 9.466, 9.869], [7.726, 4.744, 11.266], [3.648, 5.438, 10.581], [1.773, 1.977, 9.325], [1.918, 3.964, 12.407], [9.102, 10.183, 6.488], [2.8, 1.732, 5.152], [9.939, 0.973, 8.717], [10.656, 8.043, 22.88], [5.492, -0.034, 19.62], [7.185, 2.391, 17.694], [7.156, 2.795, 22.882], [1.878, 5.154, 19.605], [1.909, 4.089, 23.254], [3.656, 1.32, 21.492], [1.891, 7.943, 19.395], [10.654, 9.295, 21.296], [3.656, 2.794, 22.88], [5.33, 1.286, 17.907], [10.651, 8.988, 19.184], [2.47, 0.26, 15.107], [9.006, 6.391, 17.616], [8.906, 1.65, 23.306], [3.656, 6.571, 21.494], [7.157, 6.57, 21.494], [8.904, 9.338, 23.254], [8.906, 5.458, 21.781], [8.767, 7.921, 19.021], [10.657, 6.573, 21.49], [1.905, 1.648, 23.304], [1.947, 1.14, 18.073], [7.25, 5.313, 17.733], [8.957, 2.718, 19.428], [10.679, 3.854, 19.223], [3.656, 8.044, 22.881], [5.406, 1.648, 23.306], [1.83, 10.428, 19.663], [0.277, 2.408, 17.684], [10.655, 1.321, 21.494], [3.569, 2.492, 13.877], [5.462, 7.856, 19.431], [5.406, 6.898, 23.306], [5.331, 6.36, 17.768], [7.155, 9.294, 21.298], [10.655, 4.045, 21.3], [6.952, 10.33, 17.488], [7.054, 9.034, 19.212], [8.934, 1.294, 17.981], [7.157, 8.043, 22.881], [8.835, 10.42, 19.575], [10.679, 7.757, 17.451], [5.402, 4.089, 23.255], [8.902, 4.09, 23.256], [5.343, 1.776, 15.792], [7.156, 1.321, 21.494], [1.938, 2.596, 19.506], [8.908, 6.898, 23.306], [5.406, 0.208, 21.781], [6.679, 7.912, 17.154], [5.361, 2.694, 19.35], [3.656, 4.044, 21.296], [3.616, 3.792, 19.224], [7.193, 3.874, 19.173], [1.905, 0.208, 21.779], [5.385, 5.192, 19.575], [5.406, 5.458, 21.782], [5.405, 9.338, 23.254], [8.904, 0.209, 21.781], [7.156, 4.043, 21.298], [3.537, 2.459, 17.537], [3.689, 8.951, 19.171], [1.904, 9.339, 23.252], [9.178, 1.345, 15.99], [9.007, 5.216, 19.62], [3.656, 9.293, 21.297], [10.656, 2.794, 22.882], [4.287, 0.505, 14.428], [1.905, 5.459, 21.782], [1.905, 6.898, 23.306], [10.546, 5.012, 17.464], [0.839, 2.232, 13.993], [1.219, 0.225, 13.305], [7.438, 2.072, 14.765], [4.179, 3.776, 15.733], [5.434, 5.564, 15.811], [10.694, 10.364, 17.676], [10.397, 3.333, 15.699], [3.683, 5.01, 17.601], [9.455, 7.763, 12.843], [6.123, 0.749, 13.26], [3.75, 7.642, 17.587], [1.933, 6.449, 17.792], [7.863, 9.433, 15.247], [3.657, -0.03, 17.843], [9.87, 9.176, 15.864], [5.215, 9.544, 15.501], [6.438, 3.828, 13.357], [10.657, 9.054, 13.935], [7.244, 5.634, 14.646], [8.472, 3.96, 15.184]]}, "notes_on_the_results": {"known_limit": "Where our DFT code holds a lanthanide's 4f shell in the core, it uses pslibrary's PAW files with an added f projector. That projector was set by agreement with VASP, so a repeat in VASP isn't wholly independent. "}, "run_times": ["melt and quench of 2 cells with the learned potential PET-MAD, 64 runs (164 atoms): 1,991 to 6,834 s each on 4 vCPUs (AMD EPYC, Intel Xeon).", "r²SCAN relaxation in our DFT code, 128 runs (164 atoms): 151 to 884 s each on 16 vCPUs (AMD EPYC, Intel Xeon).", "HSE06 single point in our DFT code, 4 runs (164 atoms): 485 to 964 s each on 16 vCPUs (AMD EPYC, Intel Xeon)."]}